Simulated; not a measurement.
{"formula": "Cs2RbSr2Br7", "space_group": "I4/mmm", "property": "electric field gradients and quadrupole couplings", "method": {"name": "r²SCAN+rVV10", "program": "dft", "known_error": "In our tests on 74 crystals, 83 quadrupole couplings of various elements lay typically 10% from the measured ones, and within 25% four times in five, though small ones can be far off."}, "notes": ["The gradients are for atoms at rest. Vzz is the tensor's principal value of largest size. A coupling is the size of eQVzz/h, for the isotope's tabulated quadrupole moment Q (Stone, IAEA, INDC(NDS)-0833, 2021). A site's number counts its element's sites in the structure's order.", "The remaining notes are on the crystal's structure and ground state.", "The gap of a halide in r²SCAN+rVV10 is typically 25 to 35% too narrow, by our tests."], "caution": "Some of these results are doubtful; see the notes after them.", "values": {"sites": {"Cs": {"Vzz_1e21_V_per_m2": -4.0, "asymmetry": 0.0, "isotope": "133Cs", "quadrupole_coupling_size_MHz": 0.332, "highest_NQR_line_MHz": 0.071}, "Rb": {"Vzz_1e21_V_per_m2": 0.56, "asymmetry": 0.0, "isotope": "87Rb", "quadrupole_coupling_size_MHz": 1.8, "highest_NQR_line_MHz": 0.899}, "Sr": {"Vzz_1e21_V_per_m2": -1.04, "asymmetry": 0.0, "isotope": "87Sr", "quadrupole_coupling_size_MHz": 7.7, "highest_NQR_line_MHz": 1.28}, "Br1": {"Vzz_1e21_V_per_m2": 4.01, "asymmetry": 0.0, "Vzz_axis": "along c (towards a neighbouring Sr)", "isotope": "79Br", "quadrupole_coupling_size_MHz": 29.9, "highest_NQR_line_MHz": 15.0}, "Br2": {"Vzz_1e21_V_per_m2": 0.94, "asymmetry": 0.0, "Vzz_axis": "along c (towards a neighbouring Sr)", "isotope": "79Br", "quadrupole_coupling_size_MHz": 7.01, "highest_NQR_line_MHz": 3.5}, "Br3": {"Vzz_1e21_V_per_m2": 2.77, "asymmetry": 0.9, "Vzz_axis": "at right angles to c (towards a neighbouring Sr)", "isotope": "79Br", "quadrupole_coupling_size_MHz": 20.7, "highest_NQR_line_MHz": 11.7}}}, "structure": {"cell": {"a": 5.875, "c": 29.508}, "sites": [["Cs", "4e", 0, 0, 0.1798], ["Rb", "2a", 0, 0, 0], ["Sr", "4e", 0, 0, 0.3991], ["Br", "2b", 0, 0, 0.5], ["Br", "4e", 0, 0, 0.2988], ["Br", "8g", 0, 0.5, 0.0941]], "relaxed_in": "r²SCAN+rVV10", "starting_structure": "a calculated one from the Alexandria database"}, "ground_state": {"method": "r²SCAN+rVV10", "program": "dft", "energy_above_hull_meV_per_atom": 64, "magnetic_order": "none"}, "notes_on_the_results": {"notes": ["By Löwdin's projections, Br1's p orbital along the axis of Vzz holds 1.80 electrons, and the two across it 1.88 each on average; Br2's p orbital along the axis of Vzz holds 1.81 electrons, and the two across it 1.85 each on average; Br3's p orbital along the axis of Vzz holds 1.79 electrons, and the two across it 1.85 each on average. These counts move charge from anions to cations, so they compare only between sites with like neighbours, and to about 0.03 electron. In our tests an imbalance of under 0.2 electron followed the gradient poorly.", "Where the asymmetry is near 1, Vzz's sign and axis say little."]}, "run_times": {"this_property": ["r²SCAN+rVV10 single point with electric field gradients (12 atoms, 100 k-points): 40 s on 4 vCPUs (Intel Xeon).", "r²SCAN+rVV10 single point (12 atoms, 100 k-points): 46 s on 4 vCPUs (Intel Xeon).", "Together these used 5.7 vCPU-minutes."]}}